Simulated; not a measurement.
{"title": "Dissociative adsorption, on bare Ir(111): Ti(NMe₂)₄ dissociates at its bond to NMe₂", "sort": "dissociative adsorption", "process": "Steps of this sort occur in chemical vapour and atomic layer deposition. These molecules and this surface are one of many combinations that were calculated for comparison, and need not be a working process.", "equation": "Ti(NMe₂)₄ → Ti(NMe₂)₃* + NMe₂*", "notation": "A star marks what is bound to the surface. NMe₂ is dimethylamido.", "surface": "bare Ir(111)", "molecules": ["Ti(NMe₂)₄, tetrakis(dimethylamido)titanium (TDMAT)"], "series": [{"series": "on several surfaces: Ti(NMe₂)₄ dissociates at its bond to NMe₂", "what_changes": "the surface", "here": "bare Ir(111)"}, {"series": "on bare Ir(111): M(NMe₂)₄ dissociates at its bond to NMe₂", "what_changes": "the central atom M", "here": "Ti"}, {"series": "on bare Ir(111): TiL₄ dissociates at its bond to L", "what_changes": "the ligand L", "here": "NMe₂"}, {"series": "on bare Ir(111): Ti(NMe₂)₄ loses one NMe₂ after another, the first as it arrives from the gas", "what_changes": "the number of ligands already lost", "here": 0}], "method": {"slab": "The slab was cut from the bulk crystal, with 4 atomic layers. The lowest 2 are held at the bulk's places. The cell has r²SCAN+rVV10's own lattice constants. For this record DFT relaxed all but the 32 held atoms of the slab's 64 (Ir₆₄), in a periodic cell of 10.84 by 10.84 Å at 120° (1.02 nm²) that is 25 Å high.", "dft": "Plane-wave PAW DFT in our DFT code, with a cutoff of 570 eV (around which the plane waves fade out), a 3×3 mesh of k-points shifted from Γ by 0.5 and 0.5 of a step, Gaussian smearing of 0.2 eV and a dipole correction. Each gas is one molecule in a box, at the same cutoff. Structures were converged on r²SCAN+rVV10's own forces, to 0.03 eV/Å unless a doubt says otherwise, by our optimiser, in which a learned potential only chooses the next point. Each energy is then a single point with a search for lower electronic states, magnetic ones included. The values in rev-vdW-DF2 and RPBE are such single points on r²SCAN+rVV10's structures, and not those methods' own minima or saddles. RPBE has no dispersion term, so can put a state that dispersion binds, as it does a large adsorbed molecule, far too high.", "search": "Paths were searched with the potential PET-MAD (PET-MAD-S 1.6, learned from r²SCAN without spin), with D3(BJ) added. From 6 choices of reacting atoms it relaxed 224 poses with the bonds half made, tried to climb from 41 of them to saddles, and drove the bonds from 20 other starts, and found 7 paths, repeats included. The choices were of these sorts: over one Ir atom; with the molecule's Ti brought to an Ir atom bonded to nine Ir, and its N to an Ir atom bonded to nine Ir; with only the ligand brought to an Ir atom bonded to nine Ir. A second learned potential made 186 further searches for saddles and relaxed 200 poses of the adsorbed gas. The path that is given began as the second potential's proposal. 6 of the lowest paths were then tried in DFT. The record gives one that runs downhill from the gas if there is one, and otherwise the lowest, preferring those without side reactions. Each saddle has a negative curvature in DFT, and was followed down on both sides. A lower path, or another reaction altogether, may exist. Any barrier between the gas and the path's start wasn't searched for in DFT.", "zero_point_terms": "They are harmonic, from the vibrations of 15 atoms at and around the reacting bonds, with all the others held. Each is for r²SCAN+rVV10's own states, and needn't suit a method whose value is between others. None is given for a value whose free molecule isn't wholly among those atoms.", "warnings": "The optimiser's points go through the program's interface for dynamics, which can warn of a trajectory's energy whenever the search jumps to an unrelated structure. A real change of electronic state at a given structure shows against its single point, and is then listed as a doubt."}, "known_errors": ["This sort of step missed our check against measurements. Against 10 barriers from the gas to the dissociation of H₂, CH₄ and NH₃ on elemental metals, derived from experiments, r²SCAN+rVV10 was off by 0.34 eV on average (55% of their mean size), and too low in 9. Of 24 differences over 0.3 eV between those cases, r²SCAN+rVV10 had the right sign in 24, and was off by 0.26 eV (35%) on average. Most of the references are for a rigid face, where ours relaxes. That of H₂ on Ru is on the way in from the gas, where ours is a later saddle. No precursor was checked.", "In 97 random steps of this kind, searched with one potential, a second search with twice the tries found a path more than 0.1 eV lower, or one with no barrier, in 16, where barriers averaged 0.9 eV. Three slower ones hadn't ended, and neither search can find a mechanism that wasn't among its routes.", "On our structures, mostly of non-metals, VASP's single points repeated 133 of r²SCAN+rVV10's barriers to 0.008 eV on average (1% of their mean size), and 159 reaction energies to 0.012 eV (1%). A finer k-mesh moved such values by under 0.01 eV on average (under 1%), and by 0.17 eV at most.", "Energies are electronic ones, extrapolated to no smearing, with no zero-point, thermal or entropy terms and no spin–orbit coupling. They hold for this slab and coverage, and the slab's size wasn't varied for this case."], "doubts": ["Some of these results are doubtful; see the notes after them."], "reacting_bonds": {"site_and_mechanism": "with the molecule's Ti brought to an Ir atom bonded to nine Ir, and its N to an Ir atom bonded to nine Ir", "bonds_to_break": ["Ti65–N67"], "pairs_that_the_search_drew_together": ["Ti65–Ir52", "N67–Ir51"]}, "outcome": "One saddle was found on the path.", "values": [{"quantity": "barrier", "definition": "The energy of the saddle less that of the adsorbed complex. The path itself starts 0.32 eV above the latter, and no barrier between those two was calculated.", "eV": {"r²SCAN+rVV10": 0.77, "rev-vdW-DF2": 0.62, "RPBE": 0.22}, "agreement": "The slab's 2 methods with dispersion span 0.15 eV, or 19% of r²SCAN+rVV10's value.", "zero_point_term_to_add_eV": {"r²SCAN+rVV10": -0.06}}, {"quantity": "saddle's energy from the gas", "definition": "The energy of the saddle less that of the reactants apart. It's negative where the saddle lies below the gas's level.", "eV": {"r²SCAN+rVV10": -2.88, "rev-vdW-DF2": -2.22, "RPBE": 0.93}, "agreement": "The slab's 2 methods with dispersion agree on the sign, and span 0.66 eV, or 23% of r²SCAN+rVV10's value. RPBE, without dispersion, has the opposite sign to r²SCAN+rVV10."}, {"quantity": "reverse barrier", "definition": "The energy of the saddle less that of the path's end.", "eV": {"r²SCAN+rVV10": 0.58, "rev-vdW-DF2": 0.5, "RPBE": 0.44}, "agreement": "The slab's 2 methods with dispersion span 0.08 eV, or 14% of r²SCAN+rVV10's value.", "zero_point_term_to_add_eV": {"r²SCAN+rVV10": -0.02}}, {"quantity": "largest rise", "definition": "Each method's own largest rise from one state to a later one, between the reactants and the products, among the states that it calculated. In r²SCAN+rVV10 it's from the adsorbed complex to the saddle.", "eV": {"r²SCAN+rVV10": 0.77, "rev-vdW-DF2": 0.62, "RPBE": 0.93}, "agreement": "The slab's 2 methods with dispersion span 0.15 eV, or 19% of r²SCAN+rVV10's value.", "zero_point_term_to_add_eV": {"r²SCAN+rVV10": -0.06}}, {"quantity": "adsorption energy", "definition": "The energy of the adsorbed complex less that of the reactants apart. It's negative where the gas binds, before it reacts. Only places near the reacting sites were searched.", "eV": {"r²SCAN+rVV10": -3.65, "rev-vdW-DF2": -2.84, "RPBE": 0.71}, "agreement": "The slab's 2 methods with dispersion agree on the sign, and span 0.81 eV, or 22% of r²SCAN+rVV10's value. RPBE, without dispersion, has the opposite sign to r²SCAN+rVV10."}, {"quantity": "reaction energy", "definition": "The energy of the path's end less that of the reactants apart. It's negative where the step releases energy. The product is the minimum in which this path ends, and may not be the lowest.", "eV": {"r²SCAN+rVV10": -3.46, "rev-vdW-DF2": -2.73, "RPBE": 0.49}, "agreement": "The slab's 2 methods with dispersion agree on the sign, and span 0.73 eV, or 21% of r²SCAN+rVV10's value. RPBE, without dispersion, has the opposite sign to r²SCAN+rVV10."}, {"quantity": "reaction energy to the lowest product found", "definition": "The same equation's energy, to the lowest product of a separate search over sites and conformers, which a learned potential proposed and DFT relaxed. No path to that product was calculated. This case's series take this value. Its route or site, before it relaxed: over one Ir atom. In it Ti65 is bonded to N85, N94, N67, Ir49, Ir54 and Ir53; N76 is bonded to C75, C77, Ir63 and Ir52.", "eV": {"r²SCAN+rVV10": -3.97, "rev-vdW-DF2": -3.12, "RPBE": 0.51}, "agreement": "The slab's 2 methods with dispersion agree on the sign, and span 0.85 eV, or 21% of r²SCAN+rVV10's value. RPBE, without dispersion, has the opposite sign to r²SCAN+rVV10."}], "rate_constants": {"about": "log₁₀ of rates in s⁻¹ over one saddle at one site, by harmonic transition-state theory. Each takes its method's energies, and r²SCAN+rVV10's quantum vibrations of the atoms that the zero-point terms cover, with those under 50 cm⁻¹ raised to that. The spread is that of the methods with dispersion. It isn't the whole error, since tunnelling, other paths, anharmonic motion and the other atoms' entropy are left out. None is given where a barrier is too low for the theory, or from a molecule that the method binds by under 3kT. They haven't been checked against measurements, and aren't rates of growth or etching.", "tables": [{"of": "From the adsorbed complex over the saddle. The molecule can desorb instead, so this doesn't rank gases by how readily they react.", "rates": [{"celsius": 100, "log10_per_second": {"r²SCAN+rVV10": 3.8, "rev-vdW-DF2": 5.8, "RPBE": null}, "spread_in_decades": 2.0}, {"celsius": 200, "log10_per_second": {"r²SCAN+rVV10": 5.9, "rev-vdW-DF2": 7.5, "RPBE": null}, "spread_in_decades": 1.6}, {"celsius": 300, "log10_per_second": {"r²SCAN+rVV10": 7.3, "rev-vdW-DF2": 8.6, "RPBE": null}, "spread_in_decades": 1.3}, {"celsius": 400, "log10_per_second": {"r²SCAN+rVV10": 8.3, "rev-vdW-DF2": 9.4, "RPBE": null}, "spread_in_decades": 1.1}]}, {"of": "Backwards from the path's end over the saddle.", "rates": [{"celsius": 100, "log10_per_second": {"r²SCAN+rVV10": 5.5, "rev-vdW-DF2": 6.5, "RPBE": 7.3}, "spread_in_decades": 1.0}, {"celsius": 200, "log10_per_second": {"r²SCAN+rVV10": 7.2, "rev-vdW-DF2": 7.9, "RPBE": 8.6}, "spread_in_decades": 0.7}, {"celsius": 300, "log10_per_second": {"r²SCAN+rVV10": 8.2, "rev-vdW-DF2": 8.9, "RPBE": 9.4}, "spread_in_decades": 0.7}, {"celsius": 400, "log10_per_second": {"r²SCAN+rVV10": 9.0, "rev-vdW-DF2": 9.5, "RPBE": 10.0}, "spread_in_decades": 0.5}]}]}, "notes": ["The first search's path had its top at -2.88 eV from the reactants apart in r²SCAN+rVV10, and a saddle at which none of the step's bonds was clearly changing. So the search was repeated from another seed. That gave a path whose saddles and end reach -2.89 eV, and whose last energy, with any further reactions, is -3.48 eV. It was less sound or not clearly better, so this record gives the first. The first's last energy is -3.46 eV."], "states": {"about": "All of these are r²SCAN+rVV10's, unless a key names another method. An atom's number is its place in the cell, and a bonded neighbour is any atom within about 1.3 times the sum of the covalent radii, which at a saddle can be a mere contact. Energies count from the surface before the step, with any arriving gas far away. An imaginary wavenumber is from DFT's curvature along a direction that the optimiser's model gave, so its size is a lower limit. Where a molecule has no bound empty level, its LUMO is a state of its box. A d band's centre is taken from 10 eV below the Fermi level to 5 eV above. The dipole is the whole cell's, and is positive where its positive end is on top.", "in_order": [{"state": "the surface before the step", "is": "a minimum", "bonded_neighbours_Å": {"Ir51": "9 Ir at 2.68 to 2.71", "Ir52": "9 Ir at 2.68 to 2.71"}, "bader_charges_e": {"Ir51": -0.07, "Ir52": -0.07}, "work_function_eV": 5.63, "d_band_centres_from_the_fermi_level_eV": {"Ir51": -2.39, "Ir52": -2.39}, "dipole_e_Å": 0.01}, {"state": "the arriving gas", "is": "a molecule of TiC₈H₂₄N₄", "lengths_Å": {"Ti65–N67": 1.91}, "bonded_neighbours_Å": {"Ti65": "N76 1.91, N94 1.91, N85 1.91, N67 1.91", "N67": "C68 1.44, C66 1.45, Ti65 1.91"}, "bader_charges_e": {"Ti65": 2.07, "N67": -1.22}, "homo_lumo_gap_eV": {"r²SCAN+rVV10": 3.47}}, {"state": "the adsorbed complex", "is": "a minimum off the path, the lowest that was found with the gas whole, which may lie at another site", "energy_eV": -3.65, "lengths_Å": {"Ti65–N67": 2.04, "Ti65–Ir52": 2.74, "N67–Ir56": 2.15}, "bonded_neighbours_Å": {"Ir52": "N76 2.16, 9 Ir at 2.70 to 2.85, Ti65 2.74", "Ir56": "N67 2.15, 9 Ir at 2.69 to 2.84, Ti65 2.81", "Ti65": "N85 1.98, N67 2.04, N94 2.04, N76 2.05, Ir52 2.74, Ir56 2.81, Ir53 2.81", "N67": "C68 1.47, C66 1.47, Ti65 2.04, Ir56 2.15"}, "bader_charges_e": {"Ir52": -0.02, "Ir56": 0.02, "Ti65": 1.97, "N67": -1.1, "sum over the atoms from the gas": 0.3}, "work_function_eV": 3.41, "dipole_e_Å": 1.26, "other_bonds_since_the_reactants": "Ir52–N76, Ir53–Ti65, Ir53–N94, Ir56–Ti65 and Ir56–N67 formed"}, {"state": "the path's start", "is": "a minimum", "energy_eV": -3.33, "lengths_Å": {"Ti65–N67": 2.28, "Ti65–Ir52": 2.81, "N67–Ir51": 2.1}, "other_bonds_since_the_reactants": "Ir53–N85 and Ir56–Ti65 formed"}, {"state": "the saddle", "is": "a saddle", "energy_eV": -2.88, "lengths_Å": {"Ti65–N67": 3.84, "Ti65–Ir52": 3.37, "N67–Ir51": 1.97}, "imaginary_wavenumber_per_cm": 156, "bonded_neighbours_Å": {"Ir51": "N67 1.97, 9 Ir at 2.71 to 2.86", "Ir52": "9 Ir at 2.67 to 2.78", "Ti65": "N76 1.91, N94 1.93, N85 2.06, Ir56 2.53, Ir53 2.87", "N67": "C66 1.45, C68 1.45, Ir51 1.97"}, "bader_charges_e": {"Ir51": 0.23, "Ir52": -0.13, "Ti65": 1.93, "N67": -0.98, "sum over the atoms from the gas": 0.37}, "work_function_eV": 3.56, "dipole_e_Å": 1.17, "other_bonds_since_the_reactants": "Ir53–Ti65, Ir53–N85 and Ir56–Ti65 formed"}, {"state": "the path's end", "is": "a minimum", "energy_eV": -3.46, "lengths_Å": {"Ti65–N67": 4.33, "Ti65–Ir52": 3.34, "N67–Ir51": 2.15}, "bonded_neighbours_Å": {"Ir51": "N67 2.15, 9 Ir at 2.65 to 2.80", "Ir52": "9 Ir at 2.66 to 2.76", "Ti65": "N76 1.90, N94 1.94, N85 2.06, Ir56 2.51, Ir53 2.89", "N67": "C66 1.47, C68 1.47, Ir50 2.12, Ir51 2.15"}, "bader_charges_e": {"Ir51": 0.12, "Ir52": -0.13, "Ti65": 1.93, "N67": -0.98, "sum over the atoms from the gas": 0.32}, "work_function_eV": 3.51, "dipole_e_Å": 1.2, "other_bonds_since_the_reactants": "Ir50–N67, Ir53–Ti65, Ir53–N85 and Ir56–Ti65 formed"}]}, "structures": {"about": "Positions in Å of the reacting groups and the atoms that hold them, with the vacuum along +z. The slab is periodic in its plane, so two bonded atoms may be printed a cell apart. The minima and saddles are r²SCAN+rVV10's.", "the path's start": "Ir50 4.07 -0.80 12.56; Ir51 2.71 1.55 12.73; Ir52 1.34 3.91 12.60; Ir53 2.71 6.25 12.73; Ir56 4.08 3.92 12.60; Ti65 2.72 3.91 15.05; C66 3.87 0.97 15.43; N67 2.72 1.64 14.83; C68 1.53 0.98 15.40; H69 3.86 1.12 16.52; H70 3.85 -0.11 15.22; H71 4.81 1.37 15.04; H72 1.49 -0.08 15.07; H73 0.61 1.47 15.07; H74 1.59 0.99 16.49; C75 5.64 3.64 15.98; N76 4.25 3.97 16.22; C77 4.13 4.54 17.55; H78 6.01 2.93 16.74; H79 5.79 3.21 14.99; H80 6.27 4.54 16.04; H81 3.15 4.99 17.72; H82 4.89 5.32 17.70; H83 4.29 3.78 18.33; C84 1.55 6.85 15.44; N85 2.71 6.18 14.84; C86 3.89 6.85 15.40; H87 0.62 6.46 15.04; H88 1.58 7.93 15.23; H89 1.57 6.70 16.53; H90 4.81 6.35 15.07; H91 3.94 7.90 15.07; H92 3.84 6.84 16.49; C93 1.29 3.29 17.54; N94 1.17 3.86 16.21; C95 -0.22 4.18 15.97; H96 2.27 2.84 17.71; H97 1.12 4.06 18.32; H98 0.53 2.51 17.70; H99 -0.36 4.61 14.98; H100 -0.85 3.28 16.03; H101 -0.59 4.90 16.72", "the saddle": "Ir50 4.07 -0.82 12.56; Ir51 2.70 1.51 12.77; Ir52 1.35 3.90 12.58; Ir53 2.71 6.32 12.78; Ir56 4.07 3.90 12.65; Ti65 3.56 4.71 14.99; C66 4.26 1.13 15.39; N67 3.04 0.92 14.63; C68 2.07 0.20 15.44; H69 4.03 1.72 16.29; H70 4.69 0.17 15.70; H71 5.01 1.67 14.81; H72 2.39 -0.84 15.60; H73 1.09 0.20 14.96; H74 1.99 0.69 16.42; C75 6.49 4.26 15.85; N76 5.16 4.79 16.03; C77 5.08 5.56 17.25; H78 6.79 3.65 16.72; H79 6.54 3.62 14.96; H80 7.23 5.06 15.72; H81 4.06 5.88 17.46; H82 5.72 6.46 17.20; H83 5.42 4.97 18.12; C84 1.41 6.81 15.52; N85 2.73 6.59 14.91; C86 3.61 7.66 15.40; H87 0.67 6.10 15.14; H88 1.05 7.82 15.28; H89 1.48 6.70 16.61; H90 4.65 7.45 15.15; H91 3.32 8.62 14.95; H92 3.50 7.76 16.49; C93 2.63 3.46 17.59; N94 2.35 3.82 16.21; C95 0.95 3.59 15.93; H96 3.70 3.48 17.80; H97 2.12 4.13 18.29; H98 2.27 2.44 17.80; H99 0.70 3.89 14.90; H100 0.68 2.53 16.02; H101 0.30 4.17 16.61", "the path's end": "Ir50 4.04 -0.78 12.68; Ir51 2.71 1.51 12.70; Ir52 1.34 3.91 12.58; Ir53 2.70 6.31 12.79; Ir56 4.08 3.90 12.64; Ti65 3.55 4.64 14.99; C66 4.46 0.91 15.23; N67 3.43 0.35 14.36; C68 2.43 -0.24 15.26; H69 4.05 1.72 15.84; H70 4.87 0.12 15.88; H71 5.31 1.33 14.66; H72 2.88 -1.07 15.82; H73 1.56 -0.64 14.70; H74 2.06 0.52 15.95; C75 6.49 4.25 15.86; N76 5.13 4.72 16.04; C77 5.00 5.44 17.29; H78 6.80 3.63 16.72; H79 6.57 3.63 14.96; H80 7.20 5.08 15.76; H81 3.96 5.72 17.48; H82 5.60 6.36 17.28; H83 5.34 4.83 18.13; C84 1.38 6.71 15.53; N85 2.70 6.52 14.92; C86 3.57 7.59 15.44; H87 0.66 5.98 15.14; H88 1.00 7.71 15.29; H89 1.45 6.60 16.62; H90 4.61 7.42 15.16; H91 3.25 8.56 15.03; H92 3.48 7.65 16.53; C93 2.70 3.16 17.50; N94 2.38 3.66 16.18; C95 0.98 3.43 15.90; H96 3.77 3.22 17.70; H97 2.17 3.73 18.29; H98 2.39 2.11 17.61; H99 0.68 3.82 14.92; H100 0.73 2.35 15.88; H101 0.34 3.90 16.66"}, "notes_on_the_results": {"doubts": ["In the saddle the molecule comes within 2.5 Å of its periodic image, so the values are those of a crowded layer.", "At the saddle none of the step's own bonds is clearly forming or breaking: each is either well beyond a bond's length or little changed by the unstable mode, in which N67 moves most. So it's either a very loose saddle or that of another motion on the way, such as a group's turning. Values that rest on it are this path's, and a better path may lie lower."]}, "run_times": ["search for the step's paths with the learned potential PET-MAD and D3(BJ), 2 runs (101 atoms): 5,474 to 6,142 s each on 16 vCPUs (AMD EPYC).", "first guesses at the step's saddles with the learned potential PET-MAD and D3(BJ), 2 runs (101 atoms): 385 to 457 s each on 16 vCPUs (AMD EPYC, Intel Xeon).", "searches for saddles and their ends with a learned potential, and not DFT, 6 runs (101 atoms): 20 to 516 s each on one shared H100.", "turning groups about their bonds, with no energies, 2 runs: 2 to 3 s each on 4 vCPUs (AMD EPYC, Intel Xeon).", "relaxations with a learned potential, and not DFT, 3 runs (101 atoms): 44 to 72 s each on one shared H100.", "checks of the proposed structures with the learned potential PET-MAD and D3(BJ), 3 runs (101 atoms): 20 to 212 s each on 8 vCPUs (AMD EPYC).", "r²SCAN+rVV10 relaxation in our DFT code, with the learned potential PET-MAD choosing the steps, 11 runs (64 to 101 atoms): 95 to 599 s each on 16 vCPUs (AMD EPYC, AMD EPYC 9755, Intel Xeon).", "r²SCAN+rVV10 single point in our DFT code, with a search for lower electronic states, 17 runs (64 to 101 atoms): 545 to 3,360 s each on 16 vCPUs (AMD EPYC, AMD EPYC 9755, Intel Xeon).", "r²SCAN+rVV10 relaxation of a molecule in our DFT code, with the learned potential PET-MAD choosing the steps (37 atoms): 104 s on 16 vCPUs (Intel Xeon).", "r²SCAN+rVV10 single point of a molecule in our DFT code, with a search for lower electronic states (37 atoms): 105 s on 16 vCPUs (AMD EPYC 9755).", "r²SCAN+rVV10 search for saddles and their ends in our DFT code, with the learned potential PET-MAD choosing the steps, 2 runs (101 atoms): 6,764 to 9,598 s each on 16 vCPUs (AMD EPYC, Intel Xeon).", "search for the lowest product with the learned potential PET-MAD and D3(BJ) (101 atoms): 724 s on 16 vCPUs (AMD EPYC).", "rev-vdW-DF2 single point in our DFT code, with a search for lower electronic states, 2 runs (64 to 101 atoms): 251 to 663 s each on 16 vCPUs (AMD EPYC, Intel Xeon).", "RPBE single point in our DFT code, with a search for lower electronic states, 2 runs (64 to 101 atoms): 260 to 493 s each on 16 vCPUs (AMD EPYC, Intel Xeon).", "rev-vdW-DF2 single point of a molecule in our DFT code, with a search for lower electronic states (37 atoms): 25 s on 16 vCPUs (AMD EPYC).", "RPBE single point of a molecule in our DFT code, with a search for lower electronic states (37 atoms): 22 s on 16 vCPUs (AMD EPYC).", "rev-vdW-DF2 single points on 3 structures in our DFT code, with a search for lower electronic states, 2 runs (101 atoms): 1,319 to 2,806 s each on 16 vCPUs (Intel Xeon).", "RPBE single points on 3 structures in our DFT code, with a search for lower electronic states, 2 runs (101 atoms): 1,255 to 2,340 s each on 16 vCPUs (AMD EPYC, Intel Xeon).", "r²SCAN+rVV10 force constants by finite differences in our DFT code, 8 runs (37 to 101 atoms): 601 to 7,570 s each on 16 vCPUs (AMD EPYC, Intel Xeon)."]}